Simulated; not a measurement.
{"formula": "Y3S4", "space_group": "Cmmm", "property": "relaxed structure and formation energy", "method": {"name": "r²SCAN", "program": "dft", "known_error": "On compounds other than oxides and halides in our tests, it missed measured formation enthalpies by 0.06 eV per atom and volumes by 1.6% on average. Its competing phases and elements may have used one too. Put on one zero, their energies agreed within 0.13 meV per atom in nine of ten, but about one magnetic run in fifty ended in another state."}, "notes": ["A learned potential took the relaxation's first steps, and DFT finished it. No distortion of lower symmetry was looked for, except any that an order of spins or orbitals brings, so the crystal may be unstable against one.", "The hull is built from a list of measured and predicted phases of these elements, in the same method. Most of those were relaxed by a learned potential and then loosely by DFT, which in a few left the potential's cell as it was.", "In our tests the cohesive energies of 22 transition metals missed by 0.4 eV per atom on average, and a compound carries its elements' errors in proportion.", "The states at the Fermi level are averaged over about 0.1 eV.", "A label such as Y1 counts that element's sites, in the structure's order.", "The formation energy is relative to hcp Y (ferromagnetic in r²SCAN, unlike the real metal; the moments lower that metal by about 40 meV per Y atom) and orthorhombic S₈."], "structure": {"cell": {"a": 7.84, "b": 10.912, "c": 3.934}, "sites": [["Y", "2a", 0, 0, 0], ["Y", "4f", 0.25, 0.25, 0.5], ["S", "4h", 0.241, 0, 0.5], ["S", "4i", 0, 0.2521, 0]], "relaxed_in": "r²SCAN", "before_relaxation": {"source": "a calculated one from the Alexandria database", "space_group": "Cmmm", "cell": {"a": 7.884, "b": 10.934, "c": 3.938}, "sites": [["Y", "2a", 0, 0, 0], ["Y", "4f", 0.25, 0.25, 0.5], ["S", "4h", 0.241, 0, 0.5], ["S", "4i", 0, 0.2526, 0]]}}, "values": {"formation_energy_eV_per_atom": -2.378, "energy_above_hull_meV_per_atom": 10, "cohesive_energy_eV_per_atom": 5.83, "band_gap_eV": 0.0, "states_at_fermi_level_per_eV_per_atom": 0.23, "unenhanced_sommerfeld_coefficient_mJ_per_K2_per_mol_of_atoms": 0.55, "density_g_per_cm3": 3.9, "volume_Å3_per_atom": 24.04, "magnetic_order": "none", "dimensions_of_bonding": 3, "is_polar": false, "nearest_neighbours_Å": {"Y–S": 2.73}, "neighbours": {"Y1": "6 S (4 at 2.73 and 2 at 2.75 Å) [YS₆ octahedron]", "Y2": "6 S (2 at 2.73 and 4 at 2.78 Å) [YS₆ octahedron]", "S1": "4 Y at 2.73 Å", "S2": "5 Y (1 at 2.75 and 4 at 2.78 Å)"}, "shortest_distances_of_other_pairs_Å": {"Y–Y": 3.89}, "lowest_mixture_of_other_formulas": [{"formula": "Y5S6", "space_group": "C2/m", "share_of_atoms": 0.524, "formation_energy_eV_per_atom": -2.368, "structure_is_from": "Alexandria"}, {"formula": "Y2S3", "space_group": "Ia-3", "share_of_atoms": 0.476, "formation_energy_eV_per_atom": -2.408, "structure_is_by_analogy": true}], "energy_above_that_mixture_meV_per_atom": 10}, "notes_on_the_results": {"notes": ["Through its 6 S, Y1 shares edges with 10 Y. Through its 6 S, Y2 shares edges with 8 Y, and corners with 6 Y (Y–S–Y 177 to 179°).", "Another structure of this formula, one built by analogy with a form of Y₃Se₂S₂, in space group C2/m, lies 10 meV per atom below the crystal. That structure has a formation energy of −2.388 eV per atom and 24.4 Å³ per atom, and is listed with 7 atoms in its primitive cell. On its own mesh of k-points, that structure's gap is zero in r²SCAN.", "The Y₂S₃ in the mixture lies 9 meV per atom below a measured form, which is in space group P2_1/m (COD 4030479).", "The relaxed crystal is itself among the listed phases, one from Alexandria.", "No lower state came from starting with parallel spins."]}, "run_times": {"relaxation_and_ground_state": ["The learned potential PET-MAD, first guess at the structure, which DFT may not use (7 atoms): 11 s on 4 vCPUs (AMD EPYC).", "r²SCAN single point, 5 runs (7 atoms): from 7 s (224 k-points, light settings) to 13 s (224 k-points, spin-polarised, light settings) on 4 vCPUs, summing to 47 s.", "r²SCAN relaxation (7 atoms, 240 k-points, 4 steps): 7 s on 4 vCPUs (Intel Xeon 6975P-C).", "r²SCAN single point with band energies (7 atoms, 250 k-points, bands at 198 k-points): 38 s on 4 vCPUs (AMD EPYC 7R43).", "Together these used 6.9 vCPU-minutes."]}}